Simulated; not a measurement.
{"formula": "Ga2O3", "crystal": "β-Ga2O3", "space_group": "C2/m", "property": "how much a point defect lowers the lattice thermal conductivity", "of": {"defect": "Mn on Ga's site", "site": "4i (0.3412, 0, 0.1853)", "charge": 0, "unpaired_electrons": 4, "guest's_distance_from_that_site_in_r²SCAN_Å": 0.02, "masses_amu": {"Mn": 54.9, "Ga": 69.7}, "1e20_per_cm3_as_percent_of_the_atoms": 0.11}, "series": ["Defects on Ga's site in β-Ga2O3, at a charge of 0, as scatterers of heat", "Mn on Ga's site in β-Ga2O3, at each charge, as a scatterer of heat", "Mn on Ga's site in different crystals, at a charge of 0, as a scatterer of heat"], "method": {"programs": "VASP 6.6.1 for the forces, phono3py 4.13 for three-phonon scattering and the Boltzmann equation, FourPhonon 1.3 for four-phonon scattering, and our own scripts for the sum over the three lowest branches, isotope scattering (by Tamura's formula), relaxations, force constants and T-matrix", "steps": ["The defect's spin and starting structure were taken from a separate search of ours in VASP, among several structures. By that search's energies in r²SCAN, set against HSE06's band edges, this is its stable charge for Fermi levels from 2.69 to 3.69 eV above the valence-band top, in a gap of 4.2 eV.", "It was relaxed in r²SCAN in supercells of 90 and 160 sites, and from r²SCAN's structure in HSE06 and in PBEsol in 90, each at that method's own lattice constants, with its spin held. Its distances and stretching constants are given for the large supercell in r²SCAN, and for the small one in the other two. ", "In each of those, force constants were calculated for the guest and its first neighbours, and for any far-moved or spin-bearing atoms and their neighbours, by moves of ±0.02 Å, with symmetry used for equivalent atoms. In r²SCAN's small supercell that was done for the nearest 16 atoms, out to about the second neighbours, and every method takes the outer ones' part from there. HSE06 and PBEsol take the change from the small supercell to the large one from r²SCAN. Further out, to about 9 Å, the change in the force constants comes from the defect's strain and the pure crystal's third-order constants.", "Each phonon's rate of scattering is the T-matrix's, which holds to all orders for one defect in an endless crystal (after Mingo and others, 2010). It's averaged over the defect's orientations, multiplied by the concentration, and added to the phonon's other rates. A rate that is given for a frequency is a weighted mean over the phonons within about 12% of it, each scaled to it as the fourth power (or within about 20% and as the square, for the pure crystal's). So near a sharp resonance it can be far from the rate at that very frequency. Mass and bonds interfere, so their separate parts don't add up to the whole. A resonance here is a frequency at which one scattering channel's phase shift rises through an odd multiple of π/2, where that channel scatters as strongly as it can. It may be sharp or very broad, and is counted only if the shift goes on by at least 0.1π before it falls back. The shifts are found with the crystal's spectrum smoothed over about 0.2% of its highest frequency, so a resonance that needs a sharper feature of that spectrum, such as a flat band's edge, isn't counted. In 200 tests on coarser grids of frequencies and wavevectors, 96% gave the same result within 3%. In the others the lowest resonance moved by up to 60%, or was found on only one grid.", "The pure crystal was relaxed in each method, at 0 K and with no thermal expansion. HSE06's was relaxed in r²SCAN with the hybrid's change in the forces and stress added, as found in a supercell of 90 atoms.", "Its harmonic force constants come from moving each atom by ±0.02 Å, in r²SCAN in a supercell of 160 atoms. HSE06's and PBEsol's are those, plus the method's own difference from r²SCAN in 90 atoms. Each supercell has one k-point, away from Γ, and a cutoff of 420 eV. The dipoles' long-range part has VASP's Born charges in PBEsol, and the electronic permittivity in r²SCAN from our DFT code. It's multiplied by 1.05 in HSE06 and 0.91 in PBEsol, as fitted to their distant force constants.", "Its third- and fourth-order constants were fitted to the forces in small, randomly shaken supercells, in r²SCAN and in PBEsol. HSE06 has no fit of its own. It takes r²SCAN's, with the third order multiplied by 0.99, the ratio of the two methods' cubic forces in one shaken supercell.", "The conductivity is the lattice's alone, with three-phonon, four-phonon and natural isotope scattering, and is a mean over directions unless one is named. Relaxation times were summed over a mesh of 2,990 wavevectors, except in the three lowest branches, which our own script summed over 6,000 distinct ones that crowd towards Γ. There the three- and four-phonon rates are interpolated, with the three-phonon ones near Γ calculated on meshes two and four times as fine. For longer waves than were calculated, both are taken to fall as the square of the frequency. What the full solution of the Boltzmann equation adds to the relaxation times' result was taken from a mesh of 126 wavevectors, and the tunnelling between branches was added."], "known_error": "This method missed our pass mark against measurements at 300 K. For 11 impurities that give few free carriers, r²SCAN's added thermal resistivity is typically off by a factor of 1.6, either way, where the mark was 1.5. The worst three are off by 2.5 to 3, and the conductivity itself typically by 22%. Of 21 pairs of their samples that differ clearly, 15 are in the right order. A twelfth impurity gave no result. No oxide is in that check. The change in the force constants is cut off beyond the nearest atoms, in every method alike. Against r²SCAN's own forces for a frozen sound wave, on ten dopants, that put the bonds' part of the scattering off by about 10% in the middle of the acoustic band, and by a typical factor of 1.5 (2.7 at worst) at the lowest frequencies tested, either way. Against published calculations of 12 defects, r²SCAN's added resistivity is within 40% for nine. For three shallow dopants it's about two to four times smaller than theirs, which we haven't explained."}, "results": {"r²SCAN": {"mean_conductivity_at_300_K_W_per_m_K": {"pure": 19.0, "1e17 per cm³": 19.0, "1e18 per cm³": 19.0, "1e19 per cm³": 18.9, "1e20 per cm³": 17.6, "1e21 per cm³": 11.9}, "defects_per_cm3_that_lower_it_by": {"a tenth": 1.4e+20, "half": "over 1e21"}, "with_1e20_defects_per_cm3": {"fall_at_300_K_percent": 7.7, "added_thermal_resistivity_at_300_K_m_K_per_kW": 4.4, "conductivity_at_300_K_with_part_of_the_scattering_W_per_m_K": {"the change of mass alone": 18.9, "the change of the bonds alone": 17.6}, "other_conductivities_W_per_m_K": {"along a, at 300 K": {"pure": 14.1, "with_defects": 13.1}, "along b, at 300 K": {"pure": 24.5, "with_defects": 22.3}, "across a and b, at 300 K": {"pure": 18.6, "with_defects": 17.3}, "at 200 K": {"pure": 32.5, "with_defects": 28.3}, "at 400 K": {"pure": 13.6, "with_defects": 12.9}, "at 600 K": {"pure": 8.71, "with_defects": 8.42}, "with boundaries that limit free paths to 20 nm, at 300 K": {"pure": 6.17, "with_defects": 5.85}, "with boundaries that limit free paths to 100 nm, at 300 K": {"pure": 10.2, "with_defects": 9.41}, "with boundaries that limit free paths to 1000 nm, at 300 K": {"pure": 15.0, "with_defects": 13.7}}, "below_which_half_of_the_heat_is_carried_by_relaxation_times_at_300_K": {"frequency_THz": {"pure": 2.3}, "free_path_nm": {"pure": 79}}, "mean_scattering_rates_of_phonons_at_300_K_per_ns": {"1 THz": {"by_the_defects": 0.57, "by_their_mass_alone": 0.0036, "by_their_bonds_alone": 0.57, "in_the_pure_crystal": 16}, "1.5 THz": {"by_the_defects": 3.4, "by_their_mass_alone": 0.019, "by_their_bonds_alone": 3.4, "in_the_pure_crystal": 36}, "2 THz": {"by_the_defects": 13, "by_their_mass_alone": 0.069, "by_their_bonds_alone": 14, "in_the_pure_crystal": 63}, "3 THz": {"by_the_defects": 28, "by_their_mass_alone": 0.34, "by_their_bonds_alone": 29, "in_the_pure_crystal": 130}, "4 THz": {"by_the_defects": 22, "by_their_mass_alone": 2.7, "by_their_bonds_alone": 21, "in_the_pure_crystal": 210}, "6 THz": {"by_the_defects": 24, "by_their_mass_alone": 5.3, "by_their_bonds_alone": 17, "in_the_pure_crystal": 320}}}, "lowest_resonance": "none up to 7.8 THz, below which over 90% of the pure crystal's heat is carried", "the_guest's_neighbours": [{"to": "1 O", "distance_Å": 1.92, "stretching_constant_eV_per_Å2": 7.6}, {"to": "1 O", "distance_Å": 1.94, "stretching_constant_eV_per_Å2": 6.8}, {"to": "1 O", "distance_Å": 1.96, "stretching_constant_eV_per_Å2": 5.9}, {"to": "1 O", "distance_Å": 2.04, "stretching_constant_eV_per_Å2": 3.6}, {"to": "1 O", "distance_Å": 2.07, "stretching_constant_eV_per_Å2": 3.7}, {"to": "1 O", "distance_Å": 2.21, "stretching_constant_eV_per_Å2": 1.0}], "Ga's_neighbours_in_the_pure_crystal": [{"to": "3 O", "distance_Å": 1.95, "stretching_constant_eV_per_Å2": 6.1}, {"to": "1 O", "distance_Å": 2.01, "stretching_constant_eV_per_Å2": 3.3}, {"to": "2 O", "distance_Å": 2.08, "stretching_constant_eV_per_Å2": 1.2}], "principal_stiffnesses_against_moving_that_atom_alone_eV_per_Å2": {"Mn": [13.4, 22.4, 23.8], "Ga in the pure crystal": [13.7, 18.4, 19.8]}}, "HSE06": {"mean_conductivity_at_300_K_W_per_m_K": {"pure": 16.4, "1e17 per cm³": 16.4, "1e18 per cm³": 16.4, "1e19 per cm³": 16.4, "1e20 per cm³": 15.7, "1e21 per cm³": 12.1}, "defects_per_cm3_that_lower_it_by": {"a tenth": 2.6e+20, "half": "over 1e21"}, "with_1e20_defects_per_cm3": {"fall_at_300_K_percent": 4.3, "added_thermal_resistivity_at_300_K_m_K_per_kW": 2.7, "conductivity_at_300_K_with_part_of_the_scattering_W_per_m_K": {"the change of mass alone": 16.4, "the change of the bonds alone": 15.8}, "other_conductivities_W_per_m_K": {"along a, at 300 K": {"pure": 12.1, "with_defects": 11.7}, "along b, at 300 K": {"pure": 20.9, "with_defects": 19.8}, "across a and b, at 300 K": {"pure": 16.3, "with_defects": 15.7}, "at 200 K": {"pure": 27.7, "with_defects": 25.7}, "at 400 K": {"pure": 11.8, "with_defects": 11.4}, "at 600 K": {"pure": 7.61, "with_defects": 7.48}, "with boundaries that limit free paths to 20 nm, at 300 K": {"pure": 5.65, "with_defects": 5.45}, "with boundaries that limit free paths to 100 nm, at 300 K": {"pure": 9.04, "with_defects": 8.62}, "with boundaries that limit free paths to 1000 nm, at 300 K": {"pure": 13.1, "with_defects": 12.4}}, "below_which_half_of_the_heat_is_carried_by_relaxation_times_at_300_K": {"frequency_THz": {"pure": 2.2}, "free_path_nm": {"pure": 74}}, "mean_scattering_rates_of_phonons_at_300_K_per_ns": {"1 THz": {"by_the_defects": 0.3, "by_their_mass_alone": 0.0035, "by_their_bonds_alone": 0.3, "in_the_pure_crystal": 21}, "1.5 THz": {"by_the_defects": 1.6, "by_their_mass_alone": 0.019, "by_their_bonds_alone": 1.6, "in_the_pure_crystal": 47}, "2 THz": {"by_the_defects": 5.6, "by_their_mass_alone": 0.07, "by_their_bonds_alone": 5.6, "in_the_pure_crystal": 82}, "3 THz": {"by_the_defects": 13, "by_their_mass_alone": 0.36, "by_their_bonds_alone": 13, "in_the_pure_crystal": 160}, "4 THz": {"by_the_defects": 20, "by_their_mass_alone": 3.1, "by_their_bonds_alone": 17, "in_the_pure_crystal": 280}, "6 THz": {"by_the_defects": 24, "by_their_mass_alone": 5.7, "by_their_bonds_alone": 15, "in_the_pure_crystal": 380}}}, "lowest_resonance": "none up to 7.9 THz, below which over 90% of the pure crystal's heat is carried", "the_guest's_neighbours": [{"to": "2 O", "distance_Å": 1.92, "stretching_constant_eV_per_Å2": 7.3}, {"to": "1 O", "distance_Å": 1.97, "stretching_constant_eV_per_Å2": 5.9}, {"to": "1 O", "distance_Å": 2.02, "stretching_constant_eV_per_Å2": 4.0}, {"to": "1 O", "distance_Å": 2.08, "stretching_constant_eV_per_Å2": 3.6}, {"to": "1 O", "distance_Å": 2.22, "stretching_constant_eV_per_Å2": 0.9}], "Ga's_neighbours_in_the_pure_crystal": [{"to": "2 O", "distance_Å": 1.94, "stretching_constant_eV_per_Å2": 5.8}, {"to": "1 O", "distance_Å": 1.94, "stretching_constant_eV_per_Å2": 5.4}, {"to": "1 O", "distance_Å": 2.01, "stretching_constant_eV_per_Å2": 3.1}, {"to": "2 O", "distance_Å": 2.08, "stretching_constant_eV_per_Å2": 0.8}], "principal_stiffnesses_against_moving_that_atom_alone_eV_per_Å2": {"Mn": [14.0, 23.3, 23.9], "Ga in the pure crystal": [13.3, 17.4, 19.4]}}, "PBEsol": {"mean_conductivity_at_300_K_W_per_m_K": {"pure": 17.2, "1e17 per cm³": 17.2, "1e18 per cm³": 17.2, "1e19 per cm³": 17.1, "1e20 per cm³": 16.4, "1e21 per cm³": 12.3}, "defects_per_cm3_that_lower_it_by": {"a tenth": 2.4e+20, "half": "over 1e21"}, "with_1e20_defects_per_cm3": {"fall_at_300_K_percent": 4.7, "added_thermal_resistivity_at_300_K_m_K_per_kW": 2.8, "conductivity_at_300_K_with_part_of_the_scattering_W_per_m_K": {"the change of mass alone": 17.1, "the change of the bonds alone": 16.5}, "other_conductivities_W_per_m_K": {"along a, at 300 K": {"pure": 12.5, "with_defects": 12.0}, "along b, at 300 K": {"pure": 22.4, "with_defects": 21.1}, "across a and b, at 300 K": {"pure": 16.8, "with_defects": 16.1}, "at 200 K": {"pure": 29.1, "with_defects": 26.7}, "at 400 K": {"pure": 12.3, "with_defects": 11.9}, "at 600 K": {"pure": 7.93, "with_defects": 7.77}, "with boundaries that limit free paths to 20 nm, at 300 K": {"pure": 5.83, "with_defects": 5.61}, "with boundaries that limit free paths to 100 nm, at 300 K": {"pure": 9.48, "with_defects": 9.01}, "with boundaries that limit free paths to 1000 nm, at 300 K": {"pure": 13.8, "with_defects": 13.0}}, "below_which_half_of_the_heat_is_carried_by_relaxation_times_at_300_K": {"frequency_THz": {"pure": 2.2}, "free_path_nm": {"pure": 72}}, "mean_scattering_rates_of_phonons_at_300_K_per_ns": {"1 THz": {"by_the_defects": 0.29, "by_their_mass_alone": 0.0041, "by_their_bonds_alone": 0.29, "in_the_pure_crystal": 18}, "1.5 THz": {"by_the_defects": 1.5, "by_their_mass_alone": 0.022, "by_their_bonds_alone": 1.5, "in_the_pure_crystal": 40}, "2 THz": {"by_the_defects": 5.4, "by_their_mass_alone": 0.084, "by_their_bonds_alone": 5.4, "in_the_pure_crystal": 70}, "3 THz": {"by_the_defects": 12, "by_their_mass_alone": 0.37, "by_their_bonds_alone": 12, "in_the_pure_crystal": 140}, "4 THz": {"by_the_defects": 18, "by_their_mass_alone": 3.0, "by_their_bonds_alone": 16, "in_the_pure_crystal": 230}, "6 THz": {"by_the_defects": 22, "by_their_mass_alone": 4.1, "by_their_bonds_alone": 16, "in_the_pure_crystal": 350}}}, "lowest_resonance": "none up to 7.5 THz, below which over 90% of the pure crystal's heat is carried", "the_guest's_neighbours": [{"to": "2 O", "distance_Å": 1.92, "stretching_constant_eV_per_Å2": 7.4}, {"to": "1 O", "distance_Å": 1.97, "stretching_constant_eV_per_Å2": 5.6}, {"to": "1 O", "distance_Å": 2.01, "stretching_constant_eV_per_Å2": 3.7}, {"to": "1 O", "distance_Å": 2.07, "stretching_constant_eV_per_Å2": 3.3}, {"to": "1 O", "distance_Å": 2.22, "stretching_constant_eV_per_Å2": 0.8}], "Ga's_neighbours_in_the_pure_crystal": [{"to": "3 O", "distance_Å": 1.95, "stretching_constant_eV_per_Å2": 5.7}, {"to": "1 O", "distance_Å": 2.02, "stretching_constant_eV_per_Å2": 3.2}, {"to": "2 O", "distance_Å": 2.08, "stretching_constant_eV_per_Å2": 1.2}], "principal_stiffnesses_against_moving_that_atom_alone_eV_per_Å2": {"Mn": [12.3, 21.5, 22.4], "Ga in the pure crystal": [12.6, 16.7, 18.4]}}}, "agreement": "At 300 K, 1e20 of these defects per cm³ lower the mean conductivity by 7.7% in r²SCAN, 4.3% in HSE06 and 4.7% in PBEsol. So the methods roughly agree on the added resistivity, whose largest value is 1.62 times the smallest. Beside that of the Ga that it replaces, the guest's mean stiffness is 15% higher in r²SCAN, 22% higher in HSE06 and 18% higher in PBEsol. In every method the change of the bonds alone scatters more than that of mass. None of them has a resonance in the range that was searched.", "structure": {"host": {"cell_in_Å": {"r²SCAN": {"a": 12.276, "b": 3.047, "c": 5.822, "β": 103.8}, "HSE06": {"a": 12.285, "b": 3.042, "c": 5.807, "β": 103.736}, "PBEsol": {"a": 12.273, "b": 3.049, "c": 5.811, "β": 103.733}}, "sites_in_r²SCAN": [["Ga", "4i", 0.0907, 0.0, 0.295], ["Ga", "4i", 0.3412, 0.0, 0.1853], ["O", "4i", 0.1647, 0.0, 0.6094], ["O", "4i", 0.1733, 0.0, 0.0629], ["O", "4i", 0.4963, 0.0, 0.7561]], "starting_structure": "a measured one from the Crystallography Open Database"}, "the_guest's_place_in_r²SCAN_as_fractions_of_the_cell": [0.341, 0.005, 0.183], "nearby_atoms_in_r²SCAN_in_Å_from_the_guest_with_x_along_a_and_y_in_the_plane_of_a_and_b": [["Mn", 0.0, 0.0, 0.0], ["O", 1.88, -0.01, 0.36], ["O", -0.34, -1.53, 1.15], ["O", -1.85, -0.02, -0.65], ["O", 0.17, 1.5, -1.38], ["O", -0.41, 1.62, 1.23], ["O", 0.17, -1.65, -1.47], ["Ga", -0.01, 3.06, 0.04], ["Ga", 0.01, -3.06, -0.03], ["Ga", -1.71, 1.51, -2.09], ["Ga", -1.7, -1.57, -2.11], ["Ga", -3.21, -0.02, 0.64], ["Ga", 0.12, -1.52, 2.94], ["Ga", 2.9, -1.53, 0.63], ["Ga", 2.9, 1.52, 0.64], ["Ga", 0.12, 1.55, 2.96]]}, "notes": {"on all the methods": ["These values are for this defect alone, spread at random, with no clusters or precipitates. The higher concentrations may be far more than the crystal can dissolve.", "Scattering by the defect's spin, or by its hopping between equivalent distortions, is left out.", "Spin–orbit coupling is left out.", "In r²SCAN, the added resistivity at 1e20 per cm³ changes by 3.2% without the finest mesh of wavevectors, by relaxation times, and by 9.2% if the second neighbours' own force constants come from the strain alone.", "One of the pure crystal's shear moduli can be found from its long waves in two ways, which elasticity requires to agree. As speeds of sound, they differ by 8% in r²SCAN, probably from errors in the supercell's most distant force constants. ", "The pure crystal's own force constants and scattering rates were calculated once beforehand, in 1,291 core-hours, which the runs below leave out."]}, "run_times": ["r²SCAN relaxation in VASP, 6 runs (90 to 160 atoms): 501 to 9,075 s each on 32 vCPUs (AMD EPYC, Intel Xeon).", "r²SCAN force constants in VASP, 15 runs (90 to 160 atoms): 2,097 to 8,177 s each on 32 vCPUs (AMD EPYC, Intel Xeon).", "the change in the force constants, and the supercell's stability, 4 runs: 1 to 3 s each on 4 vCPUs (AMD EPYC, Intel Xeon).", "the T-matrix, and the Boltzmann equation in phono3py, 3 runs: 120 to 154 s each on 16 vCPUs (AMD EPYC, Intel Xeon).", "the scattering's phase shifts, for any resonances, 3 runs: 62 to 89 s each on 16 vCPUs (AMD EPYC).", "HSE06 relaxation in VASP (90 atoms): 4,652 s on 32 vCPUs (AMD EPYC).", "HSE06 single point, with the orbitals' phases, in VASP (90 atoms): 1,000 s on 32 vCPUs (AMD EPYC).", "HSE06 force constants in VASP, 7 runs (90 atoms): 4,941 to 9,453 s each on 32 vCPUs (AMD EPYC, Intel Xeon).", "PBEsol relaxation in VASP (90 atoms): 1,407 s on 16 vCPUs (Intel Xeon).", "PBEsol force constants in VASP, 3 runs (90 atoms): 1,162 to 5,281 s each on 16 vCPUs (AMD EPYC, Intel Xeon)."]}